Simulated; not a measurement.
{"formula": "Pd7Bi", "space_group": "Fm-3m", "property": "electric field gradients and quadrupole couplings", "method": {"name": "r²SCAN", "program": "our DFT code", "known_error": "In our tests on 74 crystals, 83 quadrupole couplings of various elements lay typically 10% from the measured ones, and within 25% four times in five, though small ones can be far off."}, "notes": ["The gradients are for atoms at rest. Vzz is the tensor's principal value of largest size. A coupling is the size of eQVzz/h, for the isotope's tabulated quadrupole moment Q (Stone, IAEA, INDC(NDS)-0833, 2021). A site's number counts its element's sites in the structure's order.", "Spin–orbit coupling is left out, which can move the gradients at and beside Bi. In our tests it moved some heavy elements' by next to nothing, and Bi's in Bi₂Se₃ by over half."], "caution": "Some of these results are doubtful; see the notes after them.", "structure": {"cell": {"a": 7.998}, "sites": [["Pd", "4a", 0, 0, 0], ["Pd", "24d", 0, 0.25, 0.25], ["Bi", "4b", 0.5, 0.5, 0.5]], "relaxed_in": "r²SCAN", "starting_structure": "a calculated one from the Open Quantum Materials Database"}, "values": {"sites": {"Pd1": {"Vzz_1e21_V_per_m2": 0.0}, "Pd2": {"Vzz_1e21_V_per_m2": 7.99, "asymmetry": 0.04, "Vzz_axis": "along ⟨110⟩ (towards a neighbouring Bi)", "isotope": "105Pd", "quadrupole_coupling_size_MHz": 128, "highest_NQR_line_MHz": 38.3}, "Bi": {"Vzz_1e21_V_per_m2": 0.0}}}, "ground_state": {"method": "r²SCAN", "program": "our DFT code", "energy_above_hull_meV_per_atom": 9, "magnetic_order": "none"}, "notes_on_the_results": {"notes": ["By Löwdin's projections, Pd2's d orbitals hold 9.37 electrons, and dxy + dx²−y² − (dxz + dyz)/2 − dz² is +0.07, with z along the axis of Vzz. These counts move charge from anions to cations, so they compare only between sites with like neighbours, and to about 0.03 electron. A positive imbalance makes Vzz more positive, but uneven p orbitals, which aren't counted, often outweigh it.", "The gradient at Pd2 is what is left of large parts that cancel. In our repeats of gradients over 0.3 × 10²¹ V/m² that passed our other checks, our DFT code's and VASP's sizes differed by over a quarter at 3 of 36 sites of Pd and 12 of 55 of Pt."]}, "run_times": {"this_property": ["Our DFT code, r²SCAN single point with electric field gradients, 2 runs (8 atoms): 10 s (11×11×11 k-mesh) and 18 s (15×15×15 k-mesh) on 4 vCPUs (AMD EPYC).", "Our DFT code, r²SCAN single point (8 atoms, 9×9×9 k-mesh): 9 s on 4 vCPUs (AMD EPYC).", "Together these used 2.5 vCPU-minutes."]}}